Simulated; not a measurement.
{"material": "amorphous Ta₂O₅ on monolayer WSe₂", "family": "amorphous insulators on monolayer channels", "design": {"channel": "WSe2", "host": "Ta", "guest": null, "share": 0.2, "nitrogen": 0}, "what": "one periodic stack of amorphous Ta₂O₅ and monolayer WSe₂, with two interfaces", "formula": "Ta34W12H8O89Se24", "method": "A stack is periodic, with one perfect trigonal prismatic sheet of 12 formula units between the two faces of a film of the insulator. The film was melted and quenched alone by the learned potential PET-MAD, with every mass set to 25 u, and four hydrogens on each face, which extra anions balance (two H₂O in an oxide). Restraints kept it within 21 Å, the anions apart, and each hydrogen on an anion near its face. That potential, with D3's dispersion, laid the sheet on the film and set the stack's height. Then r²SCAN+rVV10 relaxed its atoms for up to about eight steps at Γ, and r²SCAN at one other k-point lined up the sheet and the film's middle by the potentials at their atoms. The insulator's edges are medians over 6 cells of the glass alone, which PET-MAD quenched and r²SCAN relaxed. They are from PBE0 with 1/ε∞ of exact exchange, in one snapshot of PET-MAD's zero-point and 300 K vibrations. The sheet is cut from the 2H crystal, as r²SCAN+rVV10 relaxes that. Its edges are the free sheet's in HSE06, each moved as spin–orbit coupling moves r²SCAN's. The code is our DFT code, but for the crystal, the spin–orbit shifts and the glass's ε∞, which are VASP's.", "check_against_measurements": {"summary": "This method failed its check, against 20 barriers for holes by photoemission on MoS₂ and WS₂ of one or more layers. A change of insulator was 1.31 eV off (root mean square), where 0.5 was allowed and predicting no change gives 1.28. The values were 1.0 eV off, and the worst, one each of TiO₂ and ZnO, 2.5 eV. Three changes of channel on silica were 0.95 eV off, against 0.57. Six conduction edges by internal photoemission were from 0.4 eV too low to 1.4 eV too high. These figures are from before hydrogen was tethered to the anions in the melt. The channel's gap, which the barrier for electrons subtracts, is unchecked, as are the density, the permittivity and the bonds.", "properties": {}}, "caveats": ["The barriers rest on the dipoles of the film's faces, which the potential and the assumed amount of hydrogen set, and the standard errors leave that out. The potential feels no long-range field, and nothing keeps a film unpolarised. So a stack's barriers are for the film's middle, between faces whose own can differ by 2 eV. An insulator that is grown on a sheet may meet it quite differently, and its screening of the sheet's gap isn't included.", "A stack has a gap if r²SCAN gives it over 0.3 eV at its one k-point. The others are averaged in, and the mean is unsound if they are the majority.", "By our own rule, a cell is partly crystallised if its cations' strongest Bragg peak is over half a perfect crystal's. Glassy ones have 0.15 to 0.4 of it, and some lie between.", "The hybrid's gaps of these glasses can miss those of real films by about 2 eV either way. Silica's is 9.9 eV against a measured 8.9 (Afanas'ev and Stesmans, 2000).", "The quick quench leaves defects in some films, such as molecules of water, or silicon with under four anions."], "this_stack": {"electron_barrier_ev": 0.235, "hole_barrier_ev": 3.681, "r2scan_gap_at_one_k_point_ev": 1.592}, "mean_of_all_stacks": {"electron_barrier_ev": 0.277, "hole_barrier_ev": 3.639, "percent_with_a_gap": 100.0}, "partly_crystallised": false, "strongest_bragg_peak_of_the_cations": 0.224, "closest_pair_across_without_hydrogen": {"atoms": "Se–O", "angstrom": 2.98}, "hydrogens_on_no_anion": 0, "quench_ps": 14.1, "structure_from_learned_potential": {"lattice_angstrom": [[11.424, 0.0, 0.0], [-5.712, 9.894, 0.0], [0.0, 0.0, 25.806]], "sites_fractional": [["W", 0.1473, 0.681, 0.0746], ["Se", 0.813, 0.3474, 0.0122], ["Se", 0.8128, 0.3477, 0.1401], ["W", 0.3135, 0.0138, 0.0741], ["Se", 0.9799, 0.6799, 0.0102], ["Se", 0.9812, 0.6819, 0.1392], ["W", 0.1466, 0.1801, 0.0742], ["Se", 0.8146, 0.8488, 0.01], ["Se", 0.8145, 0.8478, 0.1389], ["W", 0.3145, 0.5151, 0.0743], ["Se", 0.9804, 0.1829, 0.011], ["Se", 0.9813, 0.1807, 0.1395], ["W", 0.4809, 0.8481, 0.0738], ["Se", 0.1458, 0.513, 0.0109], ["Se", 0.1491, 0.5154, 0.1395], ["W", 0.48, 0.3471, 0.0744], ["Se", 0.1467, 0.0141, 0.0095], ["Se", 0.1475, 0.0142, 0.1387], ["W", 0.6475, 0.682, 0.0745], ["Se", 0.3137, 0.3477, 0.0097], ["Se", 0.3127, 0.3469, 0.1378], ["W", 0.8144, 0.0149, 0.0748], ["Se", 0.4811, 0.681, 0.0095], ["Se", 0.4808, 0.6825, 0.1382], ["W", 0.646, 0.1802, 0.0753], ["Se", 0.3133, 0.8467, 0.0096], ["Se", 0.3144, 0.8478, 0.1386], ["W", 0.8133, 0.5148, 0.0755], ["Se", 0.481, 0.1809, 0.0101], ["Se", 0.4789, 0.1803, 0.1391], ["W", 0.9809, 0.8478, 0.0743], ["Se", 0.6475, 0.5148, 0.0106], ["Se", 0.6454, 0.5145, 0.1392], ["W", 0.9803, 0.3478, 0.0758], ["Se", 0.6487, 0.0157, 0.01], ["Se", 0.6467, 0.0133, 0.1392], ["Ta", 0.3657, 0.5621, 0.8309], ["O", 0.3094, 0.3076, 0.5522], ["O", 0.1018, 0.0797, 0.8142], ["O", 0.7125, 0.4172, 0.8933], ["O", 0.9514, 0.1692, 0.7726], ["Ta", 0.9262, 0.4047, 0.4273], ["O", 0.1654, 0.7159, 0.7207], ["O", 0.6901, 0.9887, 0.7356], ["O", 0.7838, 0.4471, 0.5753], ["O", 0.0715, 0.4288, 0.7389], ["O", 0.2045, 0.0825, 0.3736], ["Ta", 0.4761, 0.4908, 0.5364], ["O", 0.2449, 0.6047, 0.41], ["Ta", 0.3231, 0.1341, 0.558], ["O", 0.6726, 0.8543, 0.6174], ["Ta", 0.587, 0.7635, 0.7605], ["O", 0.9076, 0.0993, 0.6211], ["O", 0.3191, 0.1464, 0.4846], ["Ta", 0.4814, 0.5693, 0.2951], ["Ta", 0.3582, 0.7984, 0.423], ["O", 0.1822, 0.0859, 0.6098], ["O", 0.7762, 0.8556, 0.7916], ["Ta", 0.7234, 0.7288, 0.6305], ["O", 0.9815, 0.5809, 0.4124], ["O", 0.7509, 0.2008, 0.5582], ["Ta", 0.8647, 0.049, 0.4577], ["O", 0.4989, 0.1992, 0.5764], ["O", 0.5006, 0.267, 0.8123], ["O", 0.4492, 0.985, 0.4046], ["O", 0.8415, 0.9332, 0.3214], ["O", 0.0445, 0.019, 0.7234], ["Ta", 0.8007, 0.1754, 0.7499], ["O", 0.9464, 0.351, 0.9096], ["O", 0.2411, 0.6718, 0.5754], ["O", 0.0912, 0.9827, 0.2775], ["O", 0.0511, 0.1548, 0.4945], ["O", 0.2811, 0.9504, 0.5483], ["O", 0.5516, 0.4461, 0.3012], ["Ta", 0.0334, 0.0564, 0.6517], ["O", 0.3265, 0.4792, 0.3387], ["O", 0.7445, 0.8771, 0.4231], ["O", 0.3144, 0.2308, 0.7387], ["Ta", 0.6169, 0.1424, 0.3982], ["O", 0.9248, 0.753, 0.7455], ["O", 0.0811, 0.3442, 0.5855], ["Ta", 0.5132, 0.9805, 0.6978], ["Ta", 0.6724, 0.3027, 0.5303], ["Ta", 0.8637, 0.4016, 0.8655], ["O", 0.7947, 0.989, 0.5234], ["O", 0.4934, 0.784, 0.3845], ["Ta", 0.3675, 0.8507, 0.5603], ["Ta", 0.0236, 0.7548, 0.4499], ["O", 0.8165, 0.7097, 0.5679], ["O", 0.2371, 0.3725, 0.8056], ["O", 0.1108, 0.2478, 0.686], ["O", 0.0051, 0.513, 0.6344], ["O", 0.5527, 0.9459, 0.5579], ["O", 0.6774, 0.6963, 0.7042], ["Ta", 0.6777, 0.6736, 0.4284], ["O", 0.4105, 0.5126, 0.2339], ["Ta", 0.175, 0.1185, 0.4407], ["O", 0.2414, 0.6163, 0.808], ["O", 0.5533, 0.5759, 0.5975], ["Ta", 0.1878, 0.684, 0.6471], ["O", 0.5419, 0.2213, 0.352], ["Ta", 0.1464, 0.2183, 0.7651], ["Ta", 0.78, 0.5739, 0.7247], ["O", 0.5975, 0.1941, 0.4665], ["O", 0.7036, 0.5559, 0.7984], ["O", 0.0692, 0.937, 0.4671], ["O", 0.8302, 0.6969, 0.4585], ["Ta", 0.6589, 0.4152, 0.3487], ["O", 0.5579, 0.7661, 0.2829], ["O", 0.9568, 0.0955, 0.9001], ["O", 0.5698, 0.4056, 0.5159], ["Ta", 0.7332, 0.0397, 0.5869], ["O", 0.6329, 0.4875, 0.4081], ["O", 0.0136, 0.6809, 0.5172], ["O", 0.8021, 0.2764, 0.8125], ["Ta", 0.1579, 0.3472, 0.5228], ["O", 0.9088, 0.8767, 0.6433], ["O", 0.6422, 0.6815, 0.3554], ["O", 0.2265, 0.5385, 0.6631], ["O", 0.6697, 0.0386, 0.3518], ["O", 0.0791, 0.7566, 0.6218], ["Ta", 0.2049, 0.4329, 0.3948], ["Ta", 0.6563, 0.8676, 0.3417], ["O", 0.4802, 0.4912, 0.8691], ["O", 0.0718, 0.3971, 0.4699], ["O", 0.8908, 0.508, 0.7423], ["O", 0.3692, 0.8593, 0.6395], ["O", 0.3969, 0.0613, 0.6976], ["O", 0.6338, 0.0622, 0.6458], ["O", 0.5513, 0.6243, 0.4806], ["O", 0.9964, 0.0761, 0.4013], ["Ta", 0.0148, 0.9635, 0.3431], ["Ta", 0.4763, 0.2258, 0.7378], ["Ta", 0.9538, 0.8986, 0.7873], ["O", 0.7748, 0.3354, 0.3798], ["Ta", 0.5927, 0.4335, 0.8456], ["Ta", 0.9195, 0.63, 0.5839], ["O", 0.3201, 0.208, 0.2527], ["O", 0.6007, 0.1435, 0.7471], ["O", 0.8101, 0.6054, 0.6532], ["Ta", 0.0551, 0.3811, 0.6593], ["O", 0.4689, 0.5753, 0.765], ["O", 0.5154, 0.7524, 0.828], ["O", 0.8276, 0.3989, 0.4841], ["O", 0.2983, 0.545, 0.9008], ["O", 0.1992, 0.8126, 0.4245], ["O", 0.8064, 0.1653, 0.4375], ["O", 0.9943, 0.5675, 0.8375], ["O", 0.3884, 0.7925, 0.4913], ["O", 0.6078, 0.3902, 0.7121], ["O", 0.3175, 0.5123, 0.52], ["O", 0.0321, 0.359, 0.3711], ["O", 0.9787, 0.8063, 0.3738], ["O", 0.8672, 0.2654, 0.6879], ["O", 0.9877, 0.8217, 0.8464], ["O", 0.8209, 0.5365, 0.3138], ["Ta", 0.0844, 0.5773, 0.7692], ["O", 0.4628, 0.8031, 0.7246], ["O", 0.2491, 0.3222, 0.4372], ["H", 0.3801, 0.2282, 0.2818], ["H", 0.1731, 0.0629, 0.264], ["H", 0.9088, 0.5789, 0.33], ["H", 0.336, 0.2953, 0.2409], ["H", 0.9618, 0.1823, 0.8986], ["H", 0.983, 0.735, 0.8484], ["H", 0.2177, 0.5498, 0.907], ["H", 0.0227, 0.1006, 0.8754]]}, "structure_after_r2scan": {"lattice_angstrom": [[11.424, 0.0, 0.0], [-5.712, 9.894, 0.0], [0.0, 0.0, 25.806]], "sites_fractional": [["W", 0.1232, 0.6768, 0.0722], ["Se", 0.791, 0.3432, 0.0075], ["Se", 0.7894, 0.3427, 0.1369], ["W", 0.2899, 0.0102, 0.0712], ["Se", 0.9562, 0.6755, 0.007], ["Se", 0.9558, 0.6765, 0.1366], ["W", 0.1228, 0.1758, 0.0714], ["Se", 0.7892, 0.8432, 0.0069], ["Se", 0.7902, 0.8432, 0.1364], ["W", 0.2907, 0.5102, 0.072], ["Se", 0.9562, 0.1766, 0.0073], ["Se", 0.9567, 0.176, 0.1368], ["W", 0.4565, 0.8436, 0.0712], ["Se", 0.1236, 0.5102, 0.0082], ["Se", 0.1239, 0.5098, 0.1369], ["W", 0.4561, 0.3428, 0.0715], ["Se", 0.1226, 0.0098, 0.0064], ["Se", 0.1234, 0.0095, 0.1359], ["W", 0.6228, 0.6765, 0.0718], ["Se", 0.2893, 0.3432, 0.0067], ["Se", 0.2892, 0.3417, 0.1359], ["W", 0.7899, 0.0098, 0.0719], ["Se", 0.4564, 0.6764, 0.0068], ["Se", 0.4565, 0.6783, 0.1361], ["W", 0.6233, 0.1769, 0.0717], ["Se", 0.289, 0.8424, 0.0067], ["Se", 0.2903, 0.8443, 0.1362], ["W", 0.7895, 0.5093, 0.072], ["Se", 0.4573, 0.1771, 0.0066], ["Se", 0.4561, 0.1764, 0.1363], ["W", 0.9562, 0.8429, 0.0714], ["Se", 0.6236, 0.5097, 0.0071], ["Se", 0.6224, 0.5094, 0.1366], ["W", 0.9566, 0.3428, 0.0723], ["Se", 0.6238, 0.0104, 0.0068], ["Se", 0.6228, 0.01, 0.1363], ["Ta", 0.3713, 0.5626, 0.8344], ["O", 0.3193, 0.3103, 0.5514], ["O", 0.1398, 0.0948, 0.811], ["O", 0.7243, 0.4198, 0.8944], ["O", 0.9628, 0.1613, 0.7734], ["Ta", 0.9354, 0.4072, 0.4283], ["O", 0.1652, 0.7207, 0.7245], ["O", 0.7061, 0.0128, 0.7386], ["O", 0.7957, 0.4513, 0.5774], ["O", 0.0405, 0.4065, 0.7442], ["O", 0.2076, 0.0734, 0.3747], ["Ta", 0.486, 0.493, 0.5356], ["O", 0.2543, 0.6027, 0.4126], ["Ta", 0.3318, 0.1345, 0.5593], ["O", 0.684, 0.8586, 0.6182], ["Ta", 0.5909, 0.7693, 0.7646], ["O", 0.9188, 0.1022, 0.62], ["O", 0.328, 0.1459, 0.4856], ["Ta", 0.4883, 0.5721, 0.2932], ["Ta", 0.3618, 0.7978, 0.4255], ["O", 0.1936, 0.0906, 0.6114], ["O", 0.7731, 0.8637, 0.7937], ["Ta", 0.7318, 0.7306, 0.6312], ["O", 0.9889, 0.5827, 0.4148], ["O", 0.7572, 0.2008, 0.5586], ["Ta", 0.8744, 0.0496, 0.4583], ["O", 0.5077, 0.2033, 0.5782], ["O", 0.5104, 0.276, 0.8121], ["O", 0.4584, 0.9868, 0.4103], ["O", 0.8465, 0.9361, 0.3233], ["O", 0.05, 0.0244, 0.7244], ["Ta", 0.8297, 0.2001, 0.7506], ["O", 0.9678, 0.3522, 0.9101], ["O", 0.2626, 0.6722, 0.5833], ["O", 0.0865, 0.9598, 0.279], ["O", 0.0625, 0.1569, 0.4945], ["O", 0.2905, 0.9514, 0.5504], ["O", 0.5621, 0.4524, 0.3012], ["Ta", 0.043, 0.0596, 0.6532], ["O", 0.3313, 0.4833, 0.3363], ["O", 0.7548, 0.8774, 0.4244], ["O", 0.331, 0.2457, 0.7333], ["Ta", 0.6242, 0.1437, 0.4003], ["O", 0.9251, 0.7739, 0.7527], ["O", 0.0943, 0.3536, 0.5864], ["Ta", 0.5356, 0.0001, 0.7015], ["Ta", 0.6838, 0.3071, 0.5319], ["Ta", 0.8798, 0.4059, 0.8701], ["O", 0.8043, 0.9907, 0.5239], ["O", 0.501, 0.789, 0.3874], ["Ta", 0.3774, 0.8517, 0.564], ["Ta", 0.0305, 0.7546, 0.4534], ["O", 0.8277, 0.7116, 0.5697], ["O", 0.2496, 0.3783, 0.8048], ["O", 0.1195, 0.2549, 0.685], ["O", 0.0177, 0.5208, 0.6336], ["O", 0.5613, 0.9418, 0.558], ["O", 0.6828, 0.7044, 0.7048], ["Ta", 0.6933, 0.6749, 0.428], ["O", 0.4202, 0.5177, 0.232], ["Ta", 0.185, 0.119, 0.4412], ["O", 0.2506, 0.6118, 0.8013], ["O", 0.5623, 0.581, 0.5966], ["Ta", 0.204, 0.6958, 0.6532], ["O", 0.5488, 0.2218, 0.3541], ["Ta", 0.1661, 0.227, 0.7627], ["Ta", 0.7919, 0.5979, 0.7296], ["O", 0.6079, 0.1985, 0.4686], ["O", 0.709, 0.5609, 0.8022], ["O", 0.0771, 0.9377, 0.4694], ["O", 0.8391, 0.6967, 0.4644], ["Ta", 0.6698, 0.4118, 0.3447], ["O", 0.5622, 0.7697, 0.2841], ["O", 0.9385, 0.0348, 0.8717], ["O", 0.5798, 0.4071, 0.5164], ["Ta", 0.7432, 0.041, 0.5874], ["O", 0.665, 0.4982, 0.4041], ["O", 0.0282, 0.6843, 0.5205], ["O", 0.8187, 0.2832, 0.8159], ["Ta", 0.1672, 0.3495, 0.5234], ["O", 0.9171, 0.8814, 0.6434], ["O", 0.6459, 0.6833, 0.3563], ["O", 0.2241, 0.542, 0.6766], ["O", 0.6737, 0.0387, 0.3539], ["O", 0.0947, 0.7635, 0.6246], ["Ta", 0.213, 0.4331, 0.3933], ["Ta", 0.6612, 0.8679, 0.3427], ["O", 0.4854, 0.4933, 0.8717], ["O", 0.079, 0.3954, 0.4703], ["O", 0.898, 0.5252, 0.7443], ["O", 0.3797, 0.8683, 0.6433], ["O", 0.4151, 0.0744, 0.7012], ["O", 0.6425, 0.0646, 0.6449], ["O", 0.5591, 0.6186, 0.477], ["O", 0.006, 0.0776, 0.4018], ["Ta", 0.0176, 0.9579, 0.3447], ["Ta", 0.4968, 0.246, 0.7379], ["Ta", 0.9591, 0.9269, 0.7959], ["O", 0.784, 0.3346, 0.3811], ["Ta", 0.6013, 0.4371, 0.8496], ["Ta", 0.9322, 0.634, 0.5878], ["O", 0.2662, 0.2206, 0.2656], ["O", 0.6307, 0.1752, 0.7439], ["O", 0.826, 0.6185, 0.6567], ["Ta", 0.059, 0.3851, 0.6593], ["O", 0.4783, 0.5821, 0.7677], ["O", 0.5156, 0.7538, 0.8319], ["O", 0.8377, 0.4006, 0.4859], ["O", 0.2749, 0.5317, 0.8977], ["O", 0.2033, 0.8125, 0.4235], ["O", 0.8136, 0.1639, 0.439], ["O", 0.0061, 0.5705, 0.8389], ["O", 0.3832, 0.7878, 0.4943], ["O", 0.6209, 0.4122, 0.7123], ["O", 0.3266, 0.5132, 0.5183], ["O", 0.0397, 0.3635, 0.3708], ["O", 0.9711, 0.8016, 0.3781], ["O", 0.8734, 0.2644, 0.6818], ["O", 0.9862, 0.8323, 0.8501], ["O", 0.8286, 0.5122, 0.3051], ["Ta", 0.0873, 0.5753, 0.7712], ["O", 0.4755, 0.8199, 0.7284], ["O", 0.2576, 0.3206, 0.4348], ["H", 0.3533, 0.2435, 0.2793], ["H", 0.1529, 0.0454, 0.2623], ["H", 0.9172, 0.5234, 0.3106], ["H", 0.2851, 0.2873, 0.2388], ["H", 0.9247, 0.112, 0.8792], ["H", 0.9906, 0.7499, 0.8497], ["H", 0.182, 0.4627, 0.906], ["H", 0.0251, 0.0632, 0.8896]]}, "definitions": "The barrier for holes is the channel's valence edge less the insulator's, and that for electrons is the insulator's conduction edge less the channel's. By our own rule, the glass's valence edge passes over one filled level for every 20 anions, which in oxides usually puts it 0.2 to 0.7 eV under the highest, and with nitrogen can put it further. Its conduction edge passes over up to as many empty levels that are spread over fewer than ten atoms.", "run_times": ["r²SCAN and HSE06 on the channel in our DFT code, 2 runs (3 to 12 atoms): 24 to 45 s each on 16 vCPUs (AMD EPYC, Intel Xeon).", "melt, quench and vibrations of the glass with PET-MAD, 6 runs (98 atoms): 900 to 1,981 s each on 4 vCPUs (AMD EPYC, Intel Xeon).", "r²SCAN relaxation of the glass in our DFT code, 6 runs (98 atoms): 135 to 507 s each on 16 vCPUs (AMD EPYC, Intel Xeon).", "levels of the glass in our DFT code, once with HSE06 and twice with dielectric-dependent PBE0, 6 runs (98 atoms): 205 to 414 s each on 16 vCPUs (AMD EPYC).", "melt and quench of the film with PET-MAD, 16 runs (131 atoms): 1,099 to 2,170 s each on 4 vCPUs (AMD EPYC, Intel Xeon).", "relaxation of the sheet on the film with PET-MAD and D3, 16 runs (167 atoms): 365 to 688 s each on 4 vCPUs (AMD EPYC).", "r²SCAN+rVV10 relaxation of the stack in our DFT code, 16 runs (167 atoms): 73 to 326 s each on 16 vCPUs (AMD EPYC, Intel Xeon)."]}